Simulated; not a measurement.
{"formula": "Cs2KCrF6", "space_group": "Fm-3m", "property": "refractive index and optical absorption", "method": {"name": "r²SCAN+U by independent particles, moved to HSE06's gap, without excitons, local fields, phonons or spin–orbit coupling", "program": "dft", "known_error": "We have no test on magnets, and in our tests on 54 other crystals with direct gaps over 1.2 eV, it missed the refractive index measured below the gap by 3% on average."}, "notes": ["In a magnet one shift for all transitions is crude, and those within an ion's own shell, which colour many such crystals, are missing.", "The onsets share the error of HSE06's gap. In our tests on 44 magnetic insulators of 3d metals, HSE06 missed the measured gap, mostly an edge of absorption, by 0.7 eV on average, and was usually too wide.", "The remaining notes are on the crystal's structure and ground state.", "In our tests on five chlorides and bromides, the gap in r²SCAN with a U was up to 1.5 eV too narrow. We have tested no fluoride, whose gap may be several eV too narrow.", "r²SCAN+U can choose the wrong magnetic order, or give one to a crystal that really has none."], "caution": "The crystal's structure or ground state is in some doubt; see the notes after the results.", "values": {"refractive_index_at_long_wavelengths": 1.51, "electronic_permittivity": 2.29, "refractive_index_at_589_nm": 1.52, "abbe_number": 84, "onset_of_direct_absorption_at_1_per_μm_eV": 8.45, "onset_above_band_gap_eV": 2.5, "onset_of_direct_absorption_at_10_per_μm_eV": 8.62, "direct_absorption_at_589_nm_per_μm": 0, "efficiency_of_an_ideal_solar_cell_0.5_μm_thick_by_direct_absorption_percent": 0.0}, "structure": {"cell": {"a": 8.994}, "sites": [["Cs", "8c", 0.25, 0.25, 0.25], ["K", "4a", 0, 0, 0], ["Cr", "4b", 0.5, 0.5, 0.5], ["F", "24e", 0.2861, 0, 0]], "relaxed_in": "r²SCAN+U (U = 1 eV on Cr)", "starting_structure": "a measured one from the Crystallography Open Database"}, "ground_state": {"method": "r²SCAN+U", "program": "dft", "energy_above_hull_meV_per_atom": 0, "magnetic_order": "ferromagnetic", "kind_of_order_is_decided_in_this_method": false}, "notes_on_the_results": {"notes": ["Every transition is moved up by 1.74 eV, which makes the least direct gap 5.95 eV, as in HSE06. That is also its band gap.", "The transition across r²SCAN+U's least direct gap, at X, is forbidden or nearly so: its Kane energy 2|p|²/m is under 0.01 eV. The first transition at that point whose mean Kane energy is 1 eV or more lies 2.70 eV higher.", "Direct absorption that is under 1 per μm, but can still matter in a thick piece, begins at the least direct gap of 5.95 eV.", "Up to 13 eV, the mean ε₂, smoothed, has peaks of 1.4 at 8.8 eV, 3.1 at 9.8 eV, 2.4 at 11.2 eV and 2.1 at 12.2 eV.", "The remaining notes are on the crystal's structure and ground state.", "The magnetic order is undecided, since the lowest states are too close to rank with confidence."]}, "run_times": {"this_property": ["HSE06 single point with band energies (10 atoms, 3×3×3 k-mesh, bands at 3 k-points, spin-polarised): 18 s on 16 vCPUs (AMD EPYC).", "r²SCAN+U single point with independent-particle optics, 2 runs (10 atoms, 6×6×6 k-mesh, spin-polarised): 19 s (1 k-point for the optics, 25 empty bands) and 2.7 min (42 empty bands) on 4 vCPUs (AMD EPYC).", "Together these used 17 vCPU-minutes."]}}